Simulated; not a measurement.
{"formula": "Cu5ZnO8", "space_group": "F-43m", "property": "band gap and magnetic moments under pressure", "method": {"name": "r²SCAN, from cells of slightly less and more volume with the shape and atoms relaxed, at 0 K", "program": "dft", "known_error": "In our tests of r²SCAN on nine mostly stiff crystals without moments, the gap's dE/d ln V was on average 1.0 eV from the measured one and its dE/dP 7 meV per GPa, though a soft crystal's error per GPa can be many times that, and those tests say nothing of a magnet's slopes."}, "notes": ["The remaining notes are on the crystal's structure and ground state.", "r²SCAN can choose the wrong magnetic order, or give one to a crystal that really has none."], "caution": "Some of these results are doubtful; see the notes after them.", "values": {"gap_slope_with_pressure_meV_per_GPa": -1.3, "gap_slope_with_log_volume_eV": 0.24, "least_direct_gap_slope_with_log_volume_eV": 0.13, "log_moment_slope_with_log_volume": 0.13, "hydrostatic_bulk_modulus_GPa": 187}, "structure": {"cell": {"a": 8.244}, "sites": [["Cu", "4a", 0, 0, 0], ["Cu", "16e", 0.6246, 0.6246, 0.6246], ["Zn", "4c", 0.25, 0.25, 0.25], ["O", "16e", 0.3858, 0.3858, 0.3858], ["O", "16e", 0.8652, 0.8652, 0.8652]], "relaxed_in": "r²SCAN", "starting_structure": "a calculated one from the Alexandria database"}, "ground_state": {"method": "r²SCAN", "program": "dft", "energy_above_hull_meV_per_atom": 21, "band_gap_eV": 0.27, "magnetic_order": "antiferromagnetic"}, "notes_on_the_results": {"notes": ["With 1% less and more volume (steps of 0.01 in ln V), and the shape and atoms relaxed, in the same magnetic order, the pressure changes by +1.91 and −1.82 GPa, which is a bulk modulus of 187 GPa.", "The r²SCAN gap changes by −3 meV when squeezed and by +2 meV when stretched, so dE/d ln V is 0.24 eV and dE/dP is −1.3 meV per GPa.", "The least direct gap changes by −1 meV when squeezed and by +1 meV when stretched, so its dE/d ln V is 0.13 eV and its dE/dP is −0.7 meV per GPa.", "The integral of the spin density's size, which is 0.56 μB per atom, changes by −0.13% when squeezed and by +0.13% when stretched, so d ln m/d ln V is 0.13.", "A slope of under 1 eV in the volume is within the method's error, so even its sign is unsure.", "The remaining notes are on the crystal's structure and ground state.", "In its magnetic order, a distortion strains the crystal by up to 2.3% and shifts atoms by up to 0.04 Å, which is averaged out in the structure that is given.", "Without a U, the gap in r²SCAN of a compound with moments on an open d shell can be several times too narrow."]}, "run_times": {"this_property": ["r²SCAN relaxation in a fixed cell, 5 runs (28 atoms, 150 k-points, spin-polarised): from 24 s (1 step) to 46 s (5 steps) on 16 vCPUs (AMD EPYC), summing to 2.7 min.", "r²SCAN single point with band energies, 2 runs (28 atoms, 150 k-points, bands at 67 k-points, spin-polarised): 37 to 47 s each on 16 vCPUs (AMD EPYC).", "Together these used 65 vCPU-minutes."]}}